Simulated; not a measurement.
{"formula": "KCdVBr6", "space_group": "C2/c", "property": "Bader charges", "method": {"name": "r²SCAN+U+rVV10 (U = 1 eV on V), with Bader's analysis of the density", "program": "our DFT code", "known_error": "In our tests on over 100 crystals, our DFT code's and VASP's mean charges of an element differed by 0.01 e in the median, and by about 0.3 e at most, in perchlorates, where our DFT code's match a calculation with all the electrons."}, "notes": ["A Bader charge is not an oxidation state: in a salt it's usually smaller, and in an alloy it also counts how the atoms share the space.", "Our own script averages the atoms' charges, and gives any maximum of the density on a bond between two like atoms of a non-metal or metalloid to those atoms.", "The remaining notes are on the crystal's structure and ground state.", "In our tests on five chlorides and bromides, the gap in r²SCAN with a U was up to 1.5 eV too narrow.", "r²SCAN+U+rVV10 can choose the wrong magnetic order, or give one to a crystal that really has none.", "With a U, an order of the d orbitals can distort a crystal far more than it really does."], "caution": "The crystal's structure or ground state is in some doubt; see the notes after the results.", "values": {"mean_charges_e": {"K": 0.86, "Cd": 1.09, "V": 1.66, "Br": -0.6}, "mean_basin_volumes_Å3": {"K": 21.9, "Cd": 17.0, "V": 10.4, "Br": 38.5}}, "structure": {"cell": {"a": 6.912, "b": 11.993, "c": 13.746, "beta": 90.55}, "sites": [["K", "4a", 0, 0, 0], ["Cd", "4e", 0, 0.3336, 0.25], ["V", "4e", 0, 0.668, 0.25], ["Br", "8f", 0.1236, 0.4887, 0.8616], ["Br", "8f", 0.1685, 0.1916, 0.8604], ["Br", "8f", 0.201, 0.1788, 0.3591]], "relaxed_in": "r²SCAN+U+rVV10 (U = 1 eV on V)", "starting_structure": "a calculated one from the Alexandria database"}, "ground_state": {"method": "r²SCAN+U+rVV10", "program": "our DFT code", "energy_above_hull_meV_per_atom": 37, "magnetic_order": "antiferromagnetic", "kind_of_order_is_decided_in_this_method": false}, "notes_on_the_results": {"notes": ["The remaining notes are on the crystal's structure and ground state.", "The crystal's relaxation began in space group P-31c with 18 atoms in the primitive cell, and didn't keep that symmetry.", "The magnetic order is undecided, since the lowest states are too close to rank with confidence.", "The gap depends on the order: in r²SCAN+U+rVV10 and on the same k-points, another state, with a net moment of 2.0 μB per formula unit, has a gap that is 0.11 eV narrower."]}, "run_times": {"this_property": ["Our DFT code, r²SCAN+U+rVV10 single point with Bader charges (36 atoms, 40 k-points, spin-polarised): 4.7 min on 16 vCPUs (Intel Xeon)."]}}